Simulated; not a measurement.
{"formula": "Mg3InSn", "space_group": "P2_1/m", "property": "relaxed structure and formation energy", "method": {"name": "r²SCAN", "program": "dft", "known_error": "On alloys and other crystals with few anions or none in our tests, it missed measured formation enthalpies by 0.05 eV per atom and volumes by 1.5% on average. Its competing phases and elements may have used any of our builds. Put on one zero, their energies agreed within 0.13 meV per atom in nine of ten, but about one magnetic run in fifty ended in another state."}, "notes": ["A learned potential took the relaxation's first steps, and DFT finished it. No distortion of lower symmetry was looked for, except any that an order of spins or orbitals brings, so the crystal may be unstable against one.", "The values with spin–orbit coupling rest on a further run, with no atom moved. All the others leave it out.", "The hull is built from a list of measured and predicted phases of these elements, in the same method. Most of those were relaxed by a learned potential and then loosely by DFT, which in a few left the potential's cell as it was.", "The states at the Fermi level are averaged over about 0.1 eV.", "A label such as Mg1 counts that element's sites, in the structure's order.", "The formation energy is relative to hcp Mg, tetragonal In and grey Sn.", "Our list of phases has no other structure of this formula, so none was compared.", "r²SCAN puts grey tin, the reference for Sn, about 0.1 eV per atom too far below white tin, the metal (against the real difference in Mehl et al., arXiv:2010.07168). So a metal's formation energy can be about 0.1 eV too high for each Sn atom, as our fit to measured intermetallics also finds, with a wide scatter. That changes its energy above the hull only where elemental Sn is a competing phase."], "values": {"formation_energy_eV_per_atom": -0.062, "energy_above_hull_meV_per_atom": 149, "cohesive_energy_eV_per_atom": 2.22, "band_gap_eV": 0.0, "states_at_fermi_level_per_eV_per_atom": 0.37, "unenhanced_sommerfeld_coefficient_mJ_per_K2_per_mol_of_atoms": 0.88, "density_g_per_cm3": 4.35, "volume_Å3_per_atom": 23.39, "magnetic_order": "none", "formation_energy_with_spin_orbit_eV_per_atom": -0.062, "band_gap_with_spin_orbit_eV": 0.0, "states_at_fermi_level_with_spin_orbit_per_eV_per_atom": 0.37, "dimensions_of_bonding": 3, "is_polar": false, "nearest_neighbours_Å": {"Mg–In": 2.94, "Mg–Sn": 2.96}, "neighbours": {"Mg1": "2 Sn at 2.96 and 3.03 Å, 7 Mg at 3.04 to 3.38 Å and 3 In (1 at 3.15 and 2 at 3.16 Å)", "Mg2": "4 In (1 at 2.94, 1 at 2.96 and 2 at 3.20 Å), 7 Mg at 3.04 to 3.38 Å and 1 Sn at 3.24 Å [anticuboctahedron]", "Mg3": "4 Sn (1 at 3.12, 2 at 3.14 and 1 at 3.16 Å), 2 In at 3.16 and 3.20 Å and 6 Mg at 3.28 to 3.40 Å", "In": "9 Mg at 2.94 to 3.20 Å and 3 Sn (2 at 3.44 and 1 at 3.67 Å) [anticuboctahedron]", "Sn": "7 Mg at 2.96 to 3.24 Å, 2 Sn at 3.43 Å and 3 In (2 at 3.44 and 1 at 3.67 Å) [anticuboctahedron]"}, "lowest_mixture_of_other_formulas": [{"formula": "Mg2Sn", "space_group": "Fm-3m", "share_of_atoms": 0.6, "formation_energy_eV_per_atom": -0.26, "structure_is_from": "the Materials Project"}, {"formula": "MgIn", "space_group": "P4/mmm", "share_of_atoms": 0.4, "formation_energy_eV_per_atom": -0.136, "structure_is_from": "the Materials Project"}], "energy_above_that_mixture_meV_per_atom": 149}, "structure": {"cell": {"a": 5.14, "b": 5.444, "c": 8.71, "beta": 106.29}, "sites": [["Mg", "2e", 0.0521, 0.25, 0.2937], ["Mg", "2e", 0.6591, 0.25, 0.4973], ["Mg", "2e", 0.8506, 0.25, 0.894], ["In", "2e", 0.2393, 0.25, 0.6705], ["Sn", "2e", 0.4577, 0.25, 0.11]], "relaxed_in": "r²SCAN", "before_relaxation": {"source": "a calculated one from the Alexandria database", "space_group": "P2_1/m", "cell": {"a": 5.107, "b": 5.401, "c": 8.993, "beta": 105.01}, "sites": [["Mg", "2e", 0.0595, 0.25, 0.2966], ["Mg", "2e", 0.6629, 0.25, 0.4984], ["Mg", "2e", 0.8567, 0.25, 0.8942], ["In", "2e", 0.2398, 0.25, 0.6712], ["Sn", "2e", 0.464, 0.25, 0.1109]]}}, "notes_on_the_results": {"notes": ["No moments survive from a start with parallel spins."]}, "run_times": {"relaxation_and_ground_state": ["The learned potential PET-MAD, first guess at the structure, which DFT may not use (10 atoms): 14 s on 4 vCPUs (AMD EPYC).", "r²SCAN single point, 2 runs (10 atoms): 12 s (140 k-points, light settings) and 23 s (36 k-points, spin-polarised) on 4 vCPUs (Intel Xeon).", "r²SCAN single point, 2 runs (10 atoms): 13 s (140 k-points, spin-polarised, light settings) and 16 s (400 k-points) on 16 vCPUs (Intel Xeon).", "r²SCAN relaxation, 2 runs (10 atoms): 20 s (200 k-points, 9 steps) and 22 s (400 k-points, 7 steps) on 16 vCPUs (Intel Xeon).", "r²SCAN single point with band energies (10 atoms, 216 k-points, bands at 301 k-points): 27 s on 16 vCPUs (Intel Xeon).", "r²SCAN single point with density of states (10 atoms, 90 k-points, 720-point k-mesh for the density of states): 11 s on 16 vCPUs (Intel Xeon).", "r²SCAN+SOC single point with density of states (10 atoms, 90 k-points, 720-point k-mesh for the density of states): 45 s on 16 vCPUs (Intel Xeon).", "Together these used 44 vCPU-minutes."]}}